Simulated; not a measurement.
{"material": "amorphous SiO₂/largely crystalline HfO₂ with an oxide layer of 75% Ba and 25% Ag", "family": "dipole layers between amorphous silica and largely crystalline hafnia", "design": {"dopant": "Ba", "codopant": "Ag", "share": 25}, "added_cations_1e14_per_cm2": {"Ag": 1.81, "Ba": 5.44}, "method": "Learned potentials made this structure. NEP89 quenched the two films, and PET-MAD relaxed them, and then, with every mass set to 25 u, melted the middle of the stack at 5000 K, held it at 3200 K for 4.5 ps, cooled it to 1400 K in 9 ps and then to 100 K, and relaxed it. r²SCAN at 500 eV (PAW, Γ point, dipole correction) then relaxed it for up to 12 steps, towards 0.12 eV/Å. Atoms tagged 0 stayed where the potentials put them, and those tagged 2 moved as one body. The undoped stacks' and crystalline oxides' values were calculated beforehand in the DFT code, with the same PAW files. A threshold shift is the vacuum step of a blank, which is the same stack with a layer of HfO₂, less this stack's.", "check_against_measurements": "This method missed its check: for six elements, differences between mean shifts were 0.32 V off, where 0.25 was allowed and predicting no change gives 0.44. That supports a large change's direction, and not its size. The other quantities are unchecked. No measured shift was compared for Ag. No measured shift was compared for Ba.", "limits": "There is no silicon channel, gate metal or fixed charge, and the layer was put at the interface by hand. The potentials have no explicit long-range electrostatics. PET-MAD's energies favour large dipoles more than r²SCAN's do, so it probably exaggerates differences between layers. The slab's free faces can set its gap. The melt's height is fixed by an assumed volume for each oxide, which the added thickness mostly repeats.", "note": "This is one small glass. Its step scatters from glass to glass by 0.6 to 1.2 V, depending on the layer, so only the mean of many is a prediction. A state's shares are as the DFT code divides it among the atoms, and another division would give other shares.", "zero_of_the_shifts": "The blank only adds HfO₂ to HfO₂, which should shift nothing, yet its vacuum step lies 0.26 ± 0.05 V from that of the stack with no layer, for an unknown cause. So the zero of these shifts is unsure by about that much, and those from the blank were mostly more negative than the measured ones.", "threshold_shift_of_all_cells_V": {"mean": -1.365, "standard_error": 0.095, "cells": 126, "mean_from_the_stack_with_no_layer": -1.102}, "r2SCAN": {"vacuum_step_hafnia_less_silica_eV": -0.917, "slab_gap_eV": 3.379, "highest_filled_state_shares": {"O": 0.48, "Si": 0.02, "Hf": 0.01, "Ba": 0.0, "Ag": 0.48}, "lowest_empty_state_shares": {"O": 0.37, "Si": 0.01, "Hf": 0.3, "Ba": 0.06, "Ag": 0.26}, "threshold_shift_V": -0.979, "largest_force_left_eV_per_angstrom": 0.258, "dopants": {"Ag": {"effective_coordination_number": 4.36, "oxygen_bond_angstrom": 2.407, "share_of_its_oxygens_on_Si": 0.6, "share_of_its_oxygens_on_Hf": 0.7}, "Ba": {"effective_coordination_number": 5.52, "oxygen_bond_angstrom": 2.733, "share_of_its_oxygens_on_Si": 0.47, "share_of_its_oxygens_on_Hf": 0.78}}, "Si_O_Si_bridges": 40, "oxygens_on_one_Si": 16, "O_O_bonds": 0}, "structure_from_the_learned_potentials": {"cell_angstrom": [10.5, 10.5, 29.0], "elements": "O O O O Si Si O Si Si Si Si O O Si O O O O Si O O O Si O O O Si Si O Si Si Si Si O O O O Si O O O Si O Si O O O O Si O O O O O O Si Si O Si O O O O O Si O O O O Si O O Hf O O O O O O O O O O O O O O Hf O Hf O Hf O O Hf O O O O O Hf Hf O Hf O O O O O Hf O Hf Hf Hf O Hf O Hf O Hf O O O O O O Hf Hf Hf O Hf O O O Hf Hf Hf O O O O Hf Hf O O Ba Ba Ba Ba Ba Ag O O Ag O Ba O O O", "tags": "111001101011111101001001001001000101011101111011100000110100111010100101112111121122211222112212121121212222222112221212121211122212112121121112111111111111111", "positions_angstrom": [[1.441, 3.225, 10.402], [1.323, 5.929, 10.594], [3.672, 2.816, 16.603], [1.158, 9.436, 7.085], [10.282, 9.322, 7.892], [6.555, 7.482, 9.802], [5.671, 3.75, 11.442], [3.871, 9.848, 6.4], [6.504, 1.01, 13.961], [7.702, 5.45, 6.351], [3.494, 0.403, 9.234], [3.239, 10.079, 16.056], [9.973, 7.399, 11.599], [9.248, 8.508, 10.585], [4.227, 8.033, 17.029], [7.064, 0.795, 10.295], [6.388, 6.367, 6.152], [6.013, 2.569, 13.724], [8.786, 3.986, 8.744], [4.925, 8.612, 6.23], [10.2, 4.618, 9.08], [4.45, 1.598, 8.721], [5.206, 7.167, 6.912], [9.874, 1.483, 10.467], [5.641, 7.363, 8.478], [8.546, 9.056, 5.312], [2.711, 8.592, 16.57], [4.771, 2.083, 7.208], [7.656, 3.997, 5.616], [1.201, 4.639, 9.657], [1.164, 9.407, 5.474], [3.706, 4.853, 7.808], [9.131, 0.048, 5.714], [4.646, 4.809, 9.182], [3.899, 6.18, 6.872], [8.021, 3.29, 9.951], [9.299, 10.493, 7.344], [6.796, 3.482, 12.598], [10.319, 9.182, 9.519], [7.536, 4.755, 13.158], [9.624, 7.906, 7.431], [1.031, 1.664, 10.717], [2.155, 7.694, 15.332], [8.288, 1.856, 10.694], [4.36, 10.457, 10.561], [0.422, 7.996, 5.065], [1.97, 0.801, 9.633], [6.259, 6.177, 10.703], [4.996, 5.084, 10.781], [3.931, 3.467, 6.976], [6.352, 2.299, 7.076], [4.395, 0.877, 6.164], [0.125, 0.099, 5.008], [2.744, 9.601, 5.215], [1.406, 1.229, 12.195], [2.885, 4.237, 16.853], [9.46, 7.758, 5.795], [3.901, 5.715, 11.779], [7.792, 2.586, 6.422], [8.871, 6.288, 5.575], [7.952, 2.336, 12.203], [5.95, 0.11, 12.667], [8.142, 7.693, 9.683], [8.246, 1.367, 5.432], [5.961, 10.354, 11.058], [8.867, 2.793, 7.633], [3.931, 5.26, 17.635], [2.251, 5.004, 8.506], [7.91, 5.144, 7.956], [0.865, 6.633, 11.954], [3.472, 9.816, 7.987], [1.969, 7.707, 12.514], [9.169, 0.894, 16.206], [8.202, 9.495, 20.302], [1.466, 9.474, 23.989], [7.782, 2.314, 16.815], [9.479, 9.443, 15.767], [0.278, 2.483, 19.988], [6.11, 4.497, 16.139], [6.709, 5.975, 23.992], [5.625, 9.121, 19.752], [6.741, 6.91, 17.737], [1.781, 7.723, 22.172], [9.524, 9.478, 23.94], [9.52, 5.983, 23.947], [7.263, 9.927, 17.577], [1.86, 8.722, 17.906], [5.561, 0.726, 23.561], [4.311, 4.233, 21.979], [8.153, 5.979, 22.47], [5.177, 0.817, 18.013], [2.759, 6.339, 14.026], [4.311, 0.726, 21.974], [7.037, 4.228, 22.176], [8.29, 8.073, 16.54], [7.036, 0.727, 22.176], [0.142, 1.695, 15.208], [4.267, 5.986, 23.937], [5.517, 0.782, 15.268], [7.991, 0.69, 14.393], [5.565, 4.227, 23.564], [6.661, 0.239, 19.333], [7.035, 7.728, 22.179], [4.536, 4.51, 19.854], [1.784, 0.726, 22.172], [9.563, 0.727, 21.986], [9.523, 2.477, 23.941], [6.71, 9.478, 23.992], [1.782, 4.23, 22.167], [2.899, 9.475, 22.456], [4.268, 9.478, 23.929], [9.828, 0.658, 19.908], [6.908, 7.533, 19.638], [0.318, 0.725, 23.567], [9.562, 4.23, 21.987], [5.561, 7.727, 23.565], [6.433, 8.371, 15.571], [0.319, 4.226, 23.568], [6.065, 8.732, 10.762], [0.316, 7.724, 23.57], [8.658, 6.626, 15.318], [1.465, 5.972, 23.99], [5.704, 6.04, 20.105], [1.466, 2.479, 23.983], [2.902, 5.664, 20.326], [5.822, 3.384, 18.768], [5.818, 2.703, 16.899], [2.902, 5.977, 22.459], [8.151, 9.477, 22.468], [4.268, 2.478, 23.928], [1.374, 4.158, 19.892], [6.71, 2.477, 23.988], [0.488, 9.515, 20.163], [10.076, 0.759, 17.973], [8.153, 2.477, 22.467], [10.136, 7.668, 19.952], [2.9, 2.479, 22.454], [7.991, 1.724, 20.024], [3.065, 2.931, 20.216], [9.564, 7.724, 21.986], [0.348, 5.843, 19.677], [5.352, 6.289, 16.427], [5.369, 9.763, 16.593], [4.31, 7.726, 21.976], [4.657, 6.495, 14.536], [9.582, 4.358, 14.689], [2.767, 1.773, 14.326], [10.41, 9.907, 13.402], [2.348, 0.94, 18.38], [7.046, 7.228, 13.259], [3.165, 7.782, 19.494], [8.347, 6.33, 20.418], [2.441, 4.774, 15.367], [3.656, 7.963, 11.019], [1.66, 3.94, 17.876], [8.416, 4.111, 19.009], [0.874, 5.584, 13.189], [8.622, 9.497, 11.646], [9.003, 7.8, 18.394]]}, "structure_after_r2SCAN": {"cell_angstrom": [10.5, 10.5, 29.0], "elements": "O O O O Si Si O Si Si Si Si O O Si O O O O Si O O O Si O O O Si Si O Si Si Si Si O O O O Si O O O Si O Si O O O O Si O O O O O O Si Si O Si O O O O O Si O O O O Si O O Hf O O O O O O O O O O O O O O Hf O Hf O Hf O O Hf O O O O O Hf Hf O Hf O O O O O Hf O Hf Hf Hf O Hf O Hf O Hf O O O O O O Hf Hf Hf O Hf O O O Hf Hf Hf O O O O Hf Hf O O Ba Ba Ba Ba Ba Ag O O Ag O Ba O O O", "tags": "111001101011111101001001001001000101011101111011100000110100111010100101112111121122211222112212121121212222222112221212121211122212112121121112111111111111111", "positions_angstrom": [[1.426, 3.176, 10.382], [1.358, 5.814, 10.715], [3.605, 2.969, 16.581], [1.158, 9.436, 7.085], [10.282, 9.322, 7.892], [6.629, 7.447, 9.751], [5.656, 3.675, 11.337], [3.871, 9.848, 6.4], [6.233, 0.897, 13.967], [7.702, 5.45, 6.351], [3.497, 0.394, 9.228], [2.904, 10.126, 16.626], [9.985, 7.386, 11.52], [9.266, 8.519, 10.55], [4.029, 8.074, 17.21], [7.038, 0.77, 10.284], [6.388, 6.367, 6.152], [5.825, 2.466, 13.648], [8.786, 3.986, 8.744], [4.925, 8.612, 6.23], [10.207, 4.62, 9.082], [4.45, 1.598, 8.721], [5.206, 7.167, 6.912], [9.844, 1.461, 10.451], [5.641, 7.363, 8.478], [8.546, 9.056, 5.312], [2.441, 8.578, 16.981], [4.771, 2.083, 7.208], [7.656, 3.997, 5.616], [1.209, 4.61, 9.67], [1.164, 9.407, 5.474], [3.706, 4.853, 7.808], [9.131, 0.048, 5.714], [4.736, 4.775, 9.081], [3.899, 6.18, 6.872], [8.028, 3.28, 9.952], [9.299, 10.493, 7.344], [6.683, 3.387, 12.575], [10.358, 9.199, 9.51], [7.313, 4.698, 13.189], [9.624, 7.906, 7.431], [1.0, 1.623, 10.707], [1.812, 7.875, 15.642], [8.259, 1.837, 10.696], [4.375, 10.37, 10.509], [0.422, 7.996, 5.065], [1.975, 0.769, 9.652], [6.491, 6.062, 10.56], [5.147, 5.07, 10.646], [3.931, 3.467, 6.976], [6.352, 2.299, 7.076], [4.395, 0.877, 6.164], [0.125, 0.099, 5.008], [2.744, 9.601, 5.215], [1.324, 1.188, 12.2], [2.783, 4.35, 16.917], [9.46, 7.758, 5.795], [4.122, 5.849, 11.58], [7.792, 2.586, 6.422], [8.871, 6.288, 5.575], [7.902, 2.304, 12.209], [5.888, -0.021, 12.628], [8.186, 7.764, 9.58], [8.246, 1.367, 5.432], [5.966, 10.272, 11.023], [8.867, 2.793, 7.633], [3.847, 5.384, 17.639], [2.251, 5.004, 8.506], [7.91, 5.144, 7.956], [0.816, 6.601, 12.0], [3.472, 9.816, 7.987], [1.895, 7.68, 12.619], [9.017, 1.039, 16.175], [8.122, 9.749, 20.226], [1.499, 9.712, 23.939], [7.67, 2.541, 16.706], [9.432, 9.594, 15.81], [0.251, 2.688, 20.022], [6.012, 4.727, 16.048], [6.742, 6.214, 23.942], [5.547, 9.329, 19.596], [6.742, 7.018, 17.759], [1.814, 7.962, 22.122], [9.557, 9.717, 23.889], [9.553, 6.222, 23.896], [7.161, 10.115, 17.49], [1.602, 8.286, 18.312], [5.594, 0.965, 23.51], [4.344, 4.472, 21.929], [8.186, 6.218, 22.42], [5.142, 1.079, 17.961], [2.387, 6.546, 14.354], [4.344, 0.965, 21.924], [7.07, 4.467, 22.126], [8.144, 8.263, 16.498], [7.068, 0.966, 22.126], [-0.116, 1.857, 15.06], [4.3, 6.224, 23.887], [5.101, 0.599, 15.124], [7.693, 0.626, 14.51], [5.598, 4.466, 23.514], [6.635, 0.466, 19.273], [7.068, 7.966, 22.128], [4.495, 4.778, 19.833], [1.817, 0.965, 22.122], [9.596, 0.966, 21.936], [9.556, 2.716, 23.891], [6.743, 9.716, 23.942], [1.814, 4.468, 22.116], [2.932, 9.714, 22.406], [4.301, 9.717, 23.879], [9.768, 0.925, 19.844], [6.954, 7.748, 19.622], [0.351, 0.964, 23.517], [9.595, 4.468, 21.937], [5.594, 7.965, 23.514], [6.16, 8.414, 15.685], [0.352, 4.465, 23.517], [6.115, 8.651, 10.754], [0.349, 7.963, 23.52], [8.447, 6.863, 15.2], [1.498, 6.211, 23.94], [5.68, 6.285, 20.096], [1.499, 2.718, 23.933], [2.864, 5.899, 20.292], [5.805, 3.66, 18.731], [5.732, 2.968, 16.914], [2.934, 6.216, 22.408], [8.184, 9.716, 22.418], [4.301, 2.717, 23.878], [1.309, 4.391, 19.957], [6.742, 2.716, 23.938], [0.467, 9.845, 20.103], [10.015, 1.055, 17.9], [8.186, 2.716, 22.416], [10.317, 7.934, 19.726], [2.933, 2.717, 22.404], [7.928, 1.971, 19.935], [3.074, 3.165, 20.225], [9.596, 7.963, 21.936], [0.264, 5.988, 19.582], [5.264, 6.496, 16.475], [5.128, 9.877, 16.7], [4.343, 7.964, 21.926], [4.307, 6.636, 14.652], [9.253, 4.48, 14.774], [2.431, 2.083, 14.338], [10.274, 9.897, 13.438], [2.357, 1.267, 18.586], [6.609, 7.16, 13.25], [3.462, 8.24, 19.734], [8.347, 6.545, 20.369], [2.166, 4.858, 15.495], [3.599, 7.946, 11.018], [1.616, 4.002, 17.967], [8.386, 4.389, 18.968], [0.695, 5.631, 13.293], [8.624, 9.51, 11.598], [9.005, 8.034, 18.315]]}, "run_times": ["melt and quench of 2 cells with the learned potential PET-MAD, 64 runs (159 atoms): 2,078 to 5,082 s each on 4 vCPUs (AMD EPYC, Intel Xeon).", "r²SCAN relaxation, 126 runs (159 atoms): 127 to 819 s each on 16 vCPUs (AMD EPYC, Intel Xeon).", "HSE06 single point, 4 runs (159 atoms): 568 to 1,014 s each on 16 vCPUs (AMD EPYC, Intel Xeon)."]}